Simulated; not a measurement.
{"property": "core-level binding energies and their shifts (XPS)", "surface": "bare GaAs(110)", "species": "GaEt3 (triethylgallium), adsorbed whole. Its Ga is bonded to 1 As of the surface.", "structure_from": "r²SCAN+rVV10 in our DFT code relaxed it, after a search with a learned potential. It's the lowest structure found in which the adsorbate stays whole, but the search also met a lower product of a reaction. In that functional it lies at -1.30 eV from the clean slab and the free adsorbate.", "series": ["Core levels after adsorption of GaEt3 on the bare (110) faces of zinc-blende semiconductors, changing the compound"], "slab": "The slab was cut from the bulk crystal, with 5 atomic layers and a bare, relaxed back. The lowest 2 are held. Here its cell has 31 Ga, 30 As, 6 C and 15 H in all, on 1.35 nm², which makes 0.74 of the added species per nm².", "definition": "A binding energy is the energy that takes one electron out of that atom's core shell, with the other electrons relaxed and the nuclei held, as in the main line of an X-ray photoelectron spectrum (XPS). It counts from the clean face's vacuum level, with the substrate's own lines held where they are on the clean face, as spectra are aligned in practice. A measured spectrum counts from the sample's Fermi level, and so lies several eV lower, so it's the distances between the lines here, the substrate's included, that compare with one. A shift is this line less the other, so that a positive one is a higher binding energy. Its initial-state part is the change in the depth of the shell's Kohn–Sham level without a hole, and its final-state part is the rest, which is negative where the hole is better screened. Satellites, multiplets and vibrations are left out.", "method": "Plane-wave PAW DFT in VASP 6.6.1, in r²SCAN, HSE06 and PBEsol, all on that one structure, with a cutoff of 450 eV, real-space projectors, Gaussian smearing of 0.05 eV, a shifted 2×2 mesh, and the Coulomb kernel cut off across the vacuum. The PAW files are Ga_d, As_GW, C and H. Each energy is the difference of two self-consistent total energies, with and without the hole (ΔSCF). The hole is spherical and has no spin, and the rest of the core is frozen. The runs have no spin. The electron leaves the slab. Our own classical correction turns the thin slab, with a hole in every cell, into a thick solid with one hole. It treats the hole as a charge in a layered dielectric (after Komsa and Pasquarello, Phys. Rev. Lett. 110, 095505, 2013), whose permittivity is the slab's own answer to a field in r²SCAN. With a hole the bands' fillings are held, with few or no empty bands, so VASP's warnings of too few bands and of their order are expected. The energy is minimised until a step gains under 3 meV, or for at most 16 steps (twice, if those still gain over 30), in PBEsol from the ground state's orbitals, and then in each other functional from the last one's. That aims at the state which grows out of the ground state, though where the hole pulls an empty level down, electrons can drift into it. HSE06 took one point of that mesh, plus r²SCAN's change from there to the whole mesh. Charges are Bader's, from critic2, and count the hole's own. They're only a rough guide to a shift, since a hole makes its atom's basin swell, and the border between two atoms of one element moves easily. So a species' gain of Bader electrons overstates what the hole draws from the slab, most of all where its atom is bonded to the surface. A bond here is a distance within about 0.4 Å of the sum of two covalent radii.", "scale": "The calculation gives only differences, so each functional is made to match one measured line of each element, which no shift depends on: Ga 2p3/2 at 1116.4 eV from the Fermi level in gallium (as given by the X-Ray Data Booklet), with HSE06 made to match r²SCAN on GaMe3 gas instead; C 1s at 290.84 eV in CH4 gas (as given by Wang and Chong, 2025); As 3d5/2 at 41.7 eV from the Fermi level in arsenic (as given by the X-Ray Data Booklet), with HSE06 made to match r²SCAN on AsH3 gas instead. ", "known_errors": "Our lab check was on bare and ended faces of Si, Ge, diamond and SiC, small organic molecules on Si and Ge, and bare III–V faces. r²SCAN missed 31 measured shifts between two lines of one element in one sample by 0.12 eV on average, or 25% of their mean size (HSE06 by 0.12 eV and PBEsol by 0.14 eV), and by 0.6 at most, and had the right sign in 24 of the 25 of 0.2 eV or more. It missed 6 distances between lines of unlike elements by 0.17 eV on average, or 0.06% (HSE06 by 0.16 eV and PBEsol by 0.24 eV), and by 0.3 at most. In a change of those from one species or surface to another it missed by 0.23 eV, or 25% of the changes' mean size. That met our own marks. It had no case like this one, with such a species on this sort of substrate, so these values' errors may be larger. The scale of Ga and As is set in a metallic crystal, and carries over to other materials less well. On such scales r²SCAN's binding energies of gases were off from measurements by -0.1 to +0.1 eV for Sn, -1.2 to -0.3 eV for Ti, -1.1 to -0.3 eV for Cr, +0.3 to +0.4 eV for Fe and +0.2 to +0.9 eV for Co (at most 0.3%), and no other element was tested. A distance between such a line and another element's has that error too, and shifts between like compounds should be surer. On the molecules by which we chose the PAW files, r²SCAN's shifts differed on average from those of all-electron PySCF, whose whole core relaxes, by 0.04 eV for Ga (2%; 4 molecules; 0.29 eV in the final-state part alone), 0.05 eV for C (1%; 10 molecules; 0.03 eV in the final-state part alone) and 0.07 eV for As (3%; 3 molecules; 0.03 eV in the final-state part alone). In tests on a few insulators and semiconductors, a line moved by 0.03 eV on average and 0.16 at most with the holes twice as far apart, at the same coverage (21 holes, in PBEsol); by 0.03 eV on average and 0.10 at most with a thicker slab (9 holes, in PBEsol); by 0.01 eV on average and 0.08 at most with a finer k-mesh (15 holes, in PBEsol); by 0.03 eV on average and 0.13 at most with a cutoff of 600 eV and exact projectors (9 holes, in r²SCAN). Between our thin slabs of one compound, the distance of the substrate's own lines from each other varies by up to about 0.4 eV (0.7 in SrTiO₃). No shift of a surface species from a free molecule was checked against measurements, and such a one also has the error of the face's vacuum level. The lines are for this coverage, and include the field of the species in the other cells. In three PBEsol tests outside metals, a quarter of the coverage moved a line by 0.14 to 0.37 eV, or 14 to 27% of the species' change to the vacuum level. A line also depends on its structure: bonds 0.02 Å shorter moved one molecule's Hf 4f by 0.22 eV.", "substrate": {"about": "Its own lines are of a hole on one atom near the clean slab's middle, which is only 4 Å under its outermost atoms, moved by their initial-state shifts to the mean of that element's atoms there.", "binding_energy_eV": {"Ga 2p3/2": {"r²SCAN": 1121.82, "HSE06": 1121.84, "PBEsol": 1121.66}, "As 3d5/2": {"r²SCAN": 45.7, "HSE06": 45.74, "PBEsol": 45.76}}, "electronic_permittivity_in_the_slab's_middle_in_r²SCAN": 12.5, "change_of_the_vacuum_level_from_the_clean_face's_in_r²SCAN_eV": -0.21}, "lines": [{"line": "Ga 2p3/2", "atom": "Ga1", "which_is": "Ga in GaEt3, bonded to 3 C, and to As of the surface", "atoms_like_it_with_itself": 1, "bond_lengths_ang": {"C": [1.99, 1.99, 2.06], "surface As": [2.6]}, "height_over_the_clean_face's_outermost_heavy_atom_ang": 2.1, "binding_energy_eV": {"r²SCAN": 1120.85, "HSE06": 1120.81, "PBEsol": 1120.75}, "shifts": [{"from": "the substrate's own line", "eV": {"r²SCAN": -0.97, "HSE06": -1.02, "PBEsol": -0.9}, "initial-state_part_in_r²SCAN_eV": -1.6, "final-state_part_in_r²SCAN_eV": 0.63}, {"from": "free GaEt3's Ga bonded to 3 C", "eV": {"r²SCAN": -1.91, "HSE06": -1.95, "PBEsol": -1.91}, "initial-state_part_in_r²SCAN_eV": 0.11, "final-state_part_in_r²SCAN_eV": -2.02}], "in_r²SCAN": {"bader_charge_without_and_with_the_hole_e": [1.16, 1.32], "species'_gain_of_bader_electrons_with_the_hole": 0.39, "correction_for_the_hole's_images_already_included_eV": 2.48}}, {"line": "C 1s", "atom": "C2", "which_is": "C in GaEt3, bonded to 2 H, C and Ga", "atoms_like_it_with_itself": 2, "bond_lengths_ang": {"H": [1.09, 1.1], "C": [1.53], "Ga": [1.99]}, "height_over_the_clean_face's_outermost_heavy_atom_ang": 3.1, "binding_energy_eV": {"r²SCAN": 288.24, "HSE06": 288.23, "PBEsol": 288.35}, "shifts": [{"from": "free GaEt3's C bonded to 2 H, C and Ga", "eV": {"r²SCAN": -1.24, "HSE06": -1.29, "PBEsol": -1.26}, "initial-state_part_in_r²SCAN_eV": 0.27, "final-state_part_in_r²SCAN_eV": -1.51}], "in_r²SCAN": {"bader_charge_without_and_with_the_hole_e": [-0.35, -1.18], "species'_gain_of_bader_electrons_with_the_hole": 0.22, "correction_for_the_hole's_images_already_included_eV": 2.69}}, {"line": "C 1s", "atom": "C3", "which_is": "C in GaEt3, bonded to 2 H, C and Ga", "atoms_like_it_with_itself": 1, "bond_lengths_ang": {"H": [1.09, 1.1], "C": [1.53], "Ga": [2.06]}, "height_over_the_clean_face's_outermost_heavy_atom_ang": 1.5, "binding_energy_eV": {"r²SCAN": 288.37, "HSE06": 288.37, "PBEsol": 288.46}, "shifts": [{"from": "free GaEt3's C bonded to 2 H, C and Ga", "eV": {"r²SCAN": -1.11, "HSE06": -1.15, "PBEsol": -1.15}, "initial-state_part_in_r²SCAN_eV": 0.94, "final-state_part_in_r²SCAN_eV": -2.05}], "in_r²SCAN": {"bader_charge_without_and_with_the_hole_e": [-0.36, -1.23], "species'_gain_of_bader_electrons_with_the_hole": 0.27, "correction_for_the_hole's_images_already_included_eV": 2.43}}, {"line": "C 1s", "atom": "C4", "which_is": "C in GaEt3, bonded to 3 H and C", "atoms_like_it_with_itself": 3, "bond_lengths_ang": {"H": [1.09, 1.1, 1.1], "C": [1.53]}, "height_over_the_clean_face's_outermost_heavy_atom_ang": 2.0, "binding_energy_eV": {"r²SCAN": 289.12, "HSE06": 289.1, "PBEsol": 289.08}, "shifts": [{"from": "free GaEt3's C bonded to 3 H and C", "eV": {"r²SCAN": -1.2, "HSE06": -1.24, "PBEsol": -1.27}, "initial-state_part_in_r²SCAN_eV": 0.63, "final-state_part_in_r²SCAN_eV": -1.83}], "in_r²SCAN": {"bader_charge_without_and_with_the_hole_e": [-0.01, -1.14], "species'_gain_of_bader_electrons_with_the_hole": 0.16, "range_of_the_like_atoms'_initial-state_shifts_from_this_one_eV": [-0.09, 0.06], "correction_for_the_hole's_images_already_included_eV": 2.5}}, {"line": "As 3d5/2", "atom": "As5", "which_is": "surface As bonded to 3 Ga, and to Ga of the species", "atoms_like_it_with_itself": 1, "bond_lengths_ang": {"Ga": [2.42, 2.43, 2.47], "species Ga": [2.6]}, "height_over_the_clean_face's_outermost_heavy_atom_ang": -0.2, "binding_energy_eV": {"r²SCAN": 45.71, "HSE06": 45.76, "PBEsol": 45.78}, "shifts": [{"from": "the substrate's own line", "eV": {"r²SCAN": 0.02, "HSE06": 0.02, "PBEsol": 0.02}, "initial-state_part_in_r²SCAN_eV": -0.12, "final-state_part_in_r²SCAN_eV": 0.14}], "in_r²SCAN": {"bader_charge_without_and_with_the_hole_e": [-0.72, -0.76], "correction_for_the_hole's_images_already_included_eV": 2.21}}], "agreement_of_the_functionals": {"shifts_whose_sign_they_agree_on": 5, "shifts_whose_sign_they_disagree_on": 0, "other_shifts_within_0.1_eV_of_zero_in_one_or_more": 1, "their_mean_span": "0.05 eV, or 5% of the shifts' mean size"}, "clean_face's_top_atoms'_binding_energies_in_r²SCAN_eV": ["As bonded to 3 Ga, 0.0 Å deep: 45.49", "Ga bonded to 3 As, 0.7 Å deep: 1122.11"], "structure": {"about": "In Å, with z along the outward normal. The atoms with lines are numbered, and the rest of the species and the slab's nearest atoms follow.", "cell_ang": [[11.98, 0.0, 0.0], [0.0, 11.295, 0.0], [0.0, 0.0, 23.0]], "atoms": ["Ga1 0.00 0.00 0.00", "C2 -1.11 -1.35 0.96", "C3 -1.02 1.68 -0.62", "C4 2.47 1.65 -0.09", "As5 0.53 -1.14 -2.28", "C 1.80 0.52 0.68", "H 3.48 1.87 0.27", "H 2.58 1.38 -1.16", "H 1.89 2.58 -0.03", "H 1.69 0.80 1.73", "H 2.44 -0.37 0.67", "C -1.29 2.57 0.58", "H -1.93 2.05 1.30", "H -0.35 2.81 1.10", "H -1.78 3.52 0.35", "H -1.91 1.31 -1.14", "H -0.23 2.04 -1.30", "C -0.87 -2.82 0.61", "H -1.19 -3.06 -0.41", "H 0.19 -3.09 0.67", "H -1.42 -3.50 1.27", "H -0.89 -1.19 2.02", "H -2.16 -1.10 0.82", "Ga -1.41 3.29 -2.55", "Ga -1.53 -2.30 -2.80", "Ga 2.62 -2.27 -2.78", "Ga 0.54 0.23 -4.33", "Ga 2.54 3.44 -2.73", "As 0.56 4.68 -2.12", "As -3.46 -1.05 -2.12", "As -3.43 4.59 -2.07", "As 2.55 1.62 -4.33", "As -1.45 1.63 -4.34", "As 4.56 -1.04 -2.09"]}, "run_times": ["the ground state of a slab in VASP, in PBEsol and then r²SCAN, with its answer to a field (82 atoms): 1,077 s on 16 vCPUs (AMD EPYC).", "the ground state of a slab in VASP, in PBEsol and then r²SCAN and then HSE06 (82 atoms): 1,193 s on 16 vCPUs (AMD EPYC).", "a core hole of a slab in VASP, in PBEsol and then r²SCAN, 5 runs (82 atoms): 371 to 881 s each on 16 vCPUs (AMD EPYC, Intel Xeon).", "a core hole of a slab in VASP, in PBEsol and then r²SCAN and then HSE06, 5 runs (82 atoms): 617 to 1,044 s each on 16 vCPUs (AMD EPYC, Intel Xeon)."]}